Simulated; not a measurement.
{"formula": "SrAu2O4", "space_group": "I4_1/a", "property": "point defect", "of": {"defect": "Cl on O's site"}, "method": {"name": "r²SCAN supercell at one k-point, searched from several starting structures in PBEsol, relaxed in VASP, given its energies by single points in our DFT code, corrected for its size, and set against HSE06's band edges", "program": "VASP 6.6.1 for the supercells' structures, with our DFT code for their energies, our DFT code for the band edges and the permittivity, and pydefect 0.10.1 for the correction", "known_error": "Twenty donors' levels were 0.15 eV from measured ones on average, but the seven deeper than 0.1 eV were 0.4 off and the worst 1.4; formation energies were 0.5 eV off for Schottky and Frenkel pairs, nearly all in halides, and a like calculation of neutral oxygen vacancies was 0.8 eV off. All those tests but the oxygen vacancies' had VASP's energies for the supercells, and not our DFT code's. The cells weren't relaxed again in our DFT code, which would usually change the energies only slightly. A capture's relaxation and emission peak are more sensitive to that."}, "notes": ["Charges from +1 to −1 were calculated, in a supercell of 70 atoms whose images lie 10.2 Å apart. There, at one mean-value k-point, away from Γ, VASP relaxed eleven defect structures with PBEsol, and then, with r²SCAN, the best at each charge that the defect held. A relaxation stops, often at its first step in the second functional, once it is predicted to gain under 4 meV more in the first or 8 meV in the second, and that gain is counted. One that runs out of steps may have up to 50 meV left. The size correction (after Kumagai and Oba) uses a static permittivity of 8.9 to 10.8 by axis.", "Each charge's spin was chosen at a k-point that splits degenerate levels, and in PBEsol unless another came close there, so a higher one may be the true one. Only the nearest neighbours are listed, so longer bonds may be left out. HSE06 often makes so wide a gap too narrow, by a few tenths of an eV or, in the widest, by over 2 eV, so levels may lie further from one edge or both than is given, and one just inside the true gap may be missed. The edges' error also passes into the formation energies of charged states, and of those with a shallow or localised carrier.", "The remaining notes are on the crystal's structure and ground state.", "In our tests on compounds of Rh, Ir, Pd, Pt or Au with oxygen or a halogen, the gap in r²SCAN was typically 30 to 50% narrower than HSE06's, which may itself be too wide.", "With spin–orbit coupling a gap in r²SCAN is usually too narrow, so it needn't be nearer the real one than the gap without."], "caution": "Some of these results are doubtful; see the notes after them.", "values": {"host_band_gap_eV": 3.25, "stable_charges": [1, 0, -1], "transition_levels": [{"charges": "+1/0", "above_valence_band_eV": 2.42, "below_conduction_band_eV": 0.84}, {"charges": "0/-1", "above_valence_band_eV": 2.74, "below_conduction_band_eV": 0.52}], "formation_energy_with_fermi_level_at_valence_band_top_eV": {"+1": 0.82, "0": 3.24, "-1": 5.97}, "formation_energy_with_fermi_level_in_mid_gap_eV": 2.45, "growth_for_these_energies": {"chemical_potentials_from_elements_at_0_K_eV": {"Cl": -1.78, "O": -0.88}, "in_equilibrium_with": ["elemental Au", "solid Sr₅Au₂O₈ from the Materials Project", "solid Sr₂AuO₂Cl (structure by analogy)"]}, "unpaired_electrons": {"+1": 0, "0": 1, "-1": 2}, "capture_of_a_carrier": {"charge_before": 0, "captures": "hole", "zero_phonon_line_eV": 2.42, "relaxation_energy_eV": 0.3, "mean_phonon_energy_meV": 55, "huang_rhys_factor": null, "classical_barrier_to_nonradiative_capture_eV": null, "emission_peak_if_radiative_eV": 2.11, "emission_width_at_300_K_eV": 0.34}}, "structure": {"origin_choice": 2, "cell": {"a": 6.213, "c": 10.188}, "sites": [["Sr", "4a", 0, 0.25, 0.125], ["Au", "8d", 0, 0, 0.5], ["O", "16f", 0.151, 0.4692, 0.3268]], "relaxed_in": "r²SCAN", "starting_structure": "a measured one from the Crystallography Open Database"}, "ground_state": {"method": "r²SCAN", "program": "our DFT code", "energy_above_hull_meV_per_atom": 0, "magnetic_order": "none"}, "notes_on_the_results": {"notes": ["Aligned by the mean electrostatic potential, HSE06's valence-band top lies 0.92 eV below r²SCAN's, and its conduction-band bottom 0.43 eV above r²SCAN's, whose gap is 1.90 eV with the supercell's settings. These values leave out spin–orbit coupling, which narrows the ground state's gap by 0.11 eV. Unless it is said below, a deep level stays put while those edges move, so its depth changes by that edge's shift.", "The formation energies and levels are from single points in our DFT code with r²SCAN, at the same k-point, on the structures that VASP relaxed: the perfect cell's and the defect's at charges of +1, 0 and −1. The elements' energies are our DFT code's too, as the chemical potentials are. The structures, the spins, the orbitals that decide which states count and the relaxation that follows a capture are VASP's. So are r²SCAN's own gap and band edges above.", "At a charge of +1, it has 2 Au at 2.26 Å and 2 Sr at 2.83 to 2.86 Å, where O had 2 Au at 2.01 Å and 2 Sr at 2.61 to 2.64 Å. At a charge of 0, with one unpaired electron and 55% of the atoms' spin on two Au and one O, it has 2 Au at 2.26 to 2.31 Å and 2 Sr at 2.80 to 2.84 Å, where O had 2 Au at 2.01 Å and 2 Sr at 2.61 to 2.64 Å. At a charge of −1, with two unpaired electrons and 43% of the atoms' spin on two Au, it has 2 Au at 2.33 to 2.41 Å, 2 Sr at 2.72 to 2.77 Å and 2 O at 2.82 Å, where O had 2 Au at 2.01 Å, 2 Sr at 2.61 to 2.64 Å and 2 O at 2.71 Å, and lies 0.3 Å off the site.", "By these energies the crystal can't form from O₂ at 1000 K and 1 bar (−1.10 eV for O), so the growth that needs the least of that gas is taken, whether or not it is the best.", "At a charge of 0 the defect can capture a hole from the valence-band top, which frees 2.42 eV. The atoms then move, by 1.8 amu^½ Å in mass-weighted distance, and give 0.30 eV to phonons, so the emission peaks at 2.11 eV. Of that relaxation, 0.10 eV is the correction for the cell's size, mostly for the ions' polarisation beyond it. The motion and its forces are only those within the cell. By the forces that set off that motion, the phonons' mean energy is 55 meV. That makes the band 0.30 eV wide at half its height in the cold, and 0.34 eV at 300 K. The classical barrier to capture and the Huang–Rhys factor are too sensitive to the small forces that were left on the initial structure to be given. Any error in HSE06's gap passes into these energies. Stiff modes rule the phonons' mean energy, so a Huang–Rhys factor made from it would be a lower bound. In our tests in GaN, this method's emission peaks were 0.15 to 0.9 eV too low.", "The supercell's shape and volume were held, and the strain around this Cl reaches its images, so the formation energies may be too high or too low."]}, "run_times": {"this_property": ["Our DFT code, r²SCAN single point, 5 runs: from 8 s (14 atoms, 4×4×4 k-mesh) to 64 s (70 atoms, 1 k-point, spin-polarised, charged cell) on 4 vCPUs, summing to 3.1 min.", "Our DFT code, HSE06 single point with band energies (14 atoms, 4×4×4 k-mesh, bands at 2 k-points): 44 s on 16 vCPUs (AMD EPYC).", "Our DFT code, r²SCAN single point with band energies (14 atoms, 5×5×5 k-mesh, bands at 4 k-points): 10 s on 4 vCPUs (AMD EPYC).", "Our DFT code, r²SCAN DFPT Γ-point phonons, permittivity and Born charges with their ground state (14 atoms, 75 k-points, further k-points of its own for the field's response): 20 s on 16 vCPUs (AMD EPYC).", "pydefect, finite-size charge corrections, 13 runs: 2 to 3 s each on 4 vCPUs (AMD EPYC), summing to 31 s.", "Its runs, timed or not, include those on the perfect crystal, and any on an element, but not those behind its hull of competing phases."]}}